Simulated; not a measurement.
{"formula": "Sc2MnSi2", "space_group": "P4/mbm", "property": "magnetic ground state among collinear orders", "method": {"name": "r²SCAN", "program": "dft", "known_error": "On metals of V to Ni other than oxides and halides in our tests, it told rightly whether a magnet has a net moment or is an antiferromagnet in 82 of 96, made strong magnets' net moments 14% too large on average, and gave moments to 13 of 22 that have no magnetic order. Its competing phases and elements may have used any of our builds. Put on one zero, their energies agreed within 0.13 meV per atom in nine of ten, but about one magnetic run in fifty ended in another state."}, "notes": ["The moments are spins alone, and a site's is that within a sphere whose radius is about 0.4 of its atom's shortest bond.", "Plain r²SCAN's moments in the antiferromagnetic metals that we tested were about right where the measured ones are large, but 1 to 2 μB too high where those are about 2 μB or less. Plain r²SCAN also gives moments, small or large, to many metals that have no magnetic order."], "caution": "Some of these results are doubtful; see the notes after them.", "structure": {"cell": {"a": 6.504, "c": 4.058}, "sites": [["Sc", "4g", 0.1718, 0.6718, 0], ["Mn", "2b", 0, 0, 0.5], ["Si", "4h", 0.3678, 0.8678, 0.5]], "relaxed_in": "r²SCAN", "starting_structure": "a calculated one from the Alexandria database"}, "values": {"magnetic_order": "antiferromagnetic", "kind_of_order_is_decided_in_this_method": true, "net_moment_μB_per_formula_unit": 0.0, "site_moments_μB": {"Mn": [3.46, -3.46]}, "list_of_orders": [{"order": "the ground state's order (spins opposed in none of the Mn–Mn pairs at 4.04 Å, all at 4.64 Å and none at 6.56 Å)", "energy_meV_per_magnetic_atom": -91}, {"order": "spins opposed in none of the Mn–Mn pairs at 4.04 Å, half at 4.64 Å and half at 6.56 Å", "energy_meV_per_magnetic_atom": -80}, {"order": "spins opposed in none of the Mn–Mn pairs at 4.04 Å, half at 4.64 Å and all at 6.56 Å", "energy_meV_per_magnetic_atom": -74}, {"order": "spins opposed in all of the Mn–Mn pairs at 4.04 Å, all at 4.64 Å and none at 6.56 Å", "energy_meV_per_magnetic_atom": -39}, {"order": "parallel spins", "energy_meV_per_magnetic_atom": 0}]}, "ground_state": {"method": "r²SCAN", "program": "dft", "energy_above_hull_meV_per_atom": 21}, "notes_on_the_results": {"notes": ["By their coarse meshes of k-points, the list's energies can be several meV off.", "Another structure of this formula, one built by analogy with a form of Sc₂FeSi₂, in space group C2/m, lies 20 meV per atom below the crystal.", "Spins are parallel out to 4.06 Å, and opposed in all of the Mn–Mn pairs at 4.60 Å and in all at 6.13 Å. The spins form alternating (100) layers, 3.3 Å apart.", "This is the lowest state found from eight collinear starts. The list's distances and energies, per Mn, are from rougher runs with fewer k-points, on the structure relaxed from parallel spins. With the two compared states relaxed and with the full k-points, this state lies 98 meV per Mn below parallel spins. The list leaves out further states, from +1.4 up."]}}